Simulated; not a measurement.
{"formula": "CaAg2PdF6", "space_group": "C2/m", "property": "Seebeck coefficient against doping and temperature", "of": {"carriers": "electrons"}, "method": {"name": "Boltzmann equation at a constant relaxation time, on HSE06's bands with spin–orbit coupling, as our own script fitted them to its levels and r²SCAN's", "program": "The DFT code and BoltzTraP2 26.3.1", "known_error": "In our only tests with gaps over 1 eV in r²SCAN, on three oxides and TiCoSb, whose gaps reach 2.2 eV, it fell short of all 14 measured coefficients, typically by a third."}, "notes": ["BoltzTraP2 interpolated the bands from 158 k-points that symmetry leaves distinct, and misses further points near the edges by about 1 meV.", "Each mass is that of one parabolic band with as many electrons and the same conductivity or Seebeck coefficient.", "While one sign of carrier conducts, the coefficient depends on how the relaxation time changes with energy, and not on its length. The second set of values has scattering in proportion to the density of states, which in doped crystals missed measurements by more, nearly always falling short, and sometimes had the wrong sign.", "Doping only moves the Fermi level in the static crystal's bands, which is crude at 10²¹ per cm³. Phonon drag and polarons are left out, and whether the crystal can be so doped or so heated isn't calculated.", "The remaining notes are on the crystal's structure and ground state.", "r²SCAN puts Cu's and Ag's filled d levels too high, so such a compound's gap is typically 1 to 2 eV too narrow, and can close."], "caution": "Some of these results are doubtful; see the notes after them.", "values": {"net_doping_per_cm3": [1e+18, 1e+19, 1e+20, 1e+21], "seebeck_coefficient_microvolt_per_K": {"300 K": [-812, -614, -415, -214], "600 K": [-829, -631, -432, -229], "900 K": [-832, -634, -435, -232]}, "seebeck_coefficient_with_scattering_by_density_of_states_microvolt_per_K": {"300 K": [-816, -618, -420, -222], "600 K": [-851, -653, -455, -255], "900 K": [-916, -725, -529, -334]}, "seebeck_coefficient_by_axis_microvolt_per_K": {"best conducting": {"300 K": [-815, -616, -418, -216], "600 K": [-828, -629, -430, -227], "900 K": [-829, -631, -432, -228]}, "second": {"300 K": [-797, -598, -400, -202], "600 K": [-832, -634, -435, -234], "900 K": [-842, -644, -445, -244]}, "third": {"300 K": [-818, -620, -422, -224], "600 K": [-844, -646, -447, -245], "900 K": [-852, -654, -456, -254]}}, "conductivity_over_relaxation_time_1e18_per_ohm_m_s": {"300 K": [0.0025, 0.025, 0.25, 2.4], "600 K": [0.0019, 0.019, 0.19, 1.9], "900 K": [0.0015, 0.015, 0.15, 1.4]}, "conductivity_over_relaxation_time_by_axis_1e18_per_ohm_m_s": {"best conducting": {"300 K": [0.0062, 0.062, 0.61, 6.0], "600 K": [0.0048, 0.048, 0.47, 4.6], "900 K": [0.0037, 0.037, 0.37, 3.5]}, "second": {"300 K": [0.0011, 0.011, 0.11, 1.0], "600 K": [0.00083, 0.0083, 0.083, 0.79], "900 K": [0.00067, 0.0067, 0.067, 0.64]}, "third": {"300 K": [0.00026, 0.0026, 0.026, 0.25], "600 K": [0.00022, 0.0022, 0.022, 0.21], "900 K": [0.00019, 0.0019, 0.019, 0.18]}}, "fermi_level_above_the_conduction_band_bottom_eV": {"300 K": [-0.2, -0.14, -0.08, -0.01], "600 K": [-0.43, -0.31, -0.19, -0.06], "900 K": [-0.67, -0.49, -0.31, -0.12]}, "conductivity_mass_in_electron_masses": {"300 K": [11, 11, 11, 12], "600 K": [15, 15, 15, 15], "900 K": [19, 19, 19, 19]}, "seebeck_mass_in_electron_masses": {"300 K": [12, 12, 12, 11], "600 K": [6.7, 6.7, 6.7, 6.1], "900 K": [4.6, 4.6, 4.6, 4.2]}, "highest_power_factor_over_relaxation_time_1e10_W_per_m_K2_s": {"300 K": 11, "600 K": 9.7, "900 K": 7.8}, "doping_at_that_power_factor_per_cm3": {"300 K": 1e+21, "600 K": 1e+21, "900 K": 1e+21}, "seebeck_coefficient_at_that_power_factor_microvolt_per_K": {"300 K": -214, "600 K": -229, "900 K": -232}, "gap_of_these_bands_eV": 3.35}, "structure": {"cell": {"a": 11.314, "b": 6.111, "c": 4.307, "beta": 101.25}, "sites": [["Ag", "4i", 0.2783, 0, 0.7938], ["Ca", "2a", 0, 0, 0], ["Pd", "2d", 0, 0.5, 0.5], ["F", "4i", 0.1857, 0, 0.2806], ["F", "8j", 0.088, 0.2749, 0.7771]], "relaxed_in": "r²SCAN", "starting_structure": "a calculated one from the Alexandria database"}, "ground_state": {"method": "r²SCAN", "program": "dft", "energy_above_hull_meV_per_atom": 72, "magnetic_order": "none"}, "notes_on_the_results": {"notes": ["The electrons are so heavy that they may hop rather than move in bands, which the calculation assumes.", "The bands are r²SCAN's, corrected by a fit to HSE06's own levels at 43 k-points. Near the edges the fit misses a point that is left out of it by about 2 meV, on average.", "The bands have a gap of 3.35 eV, against a gap of 1.62 eV in r²SCAN with spin–orbit coupling.", "Within 0.3 eV of their bottom, the conduction bands have minima at the zone-boundary point k = (0.5, 0.5, 0) (one valley). Here k is in the reciprocal axes of the conventional cell. Valleys with a barrier of under 15 meV between them count as one.", "The values without an axis are for grains of all orientations side by side. In so low a symmetry the axes are the conductivity's principal ones, which are found anew at each doping and temperature. It can conduct under 5% as well along the third as it does at best, so the coefficient there is of little use.", "The highest power factor is sought among the dopings of 10¹⁷ to 10²¹ per cm³ that give the coefficient the carriers' own sign, and leave the Fermi level within 0.5 eV of the gap. At 300, 600 and 900 K it is still rising at one of those limits."]}, "run_times": {"this_property": ["r²SCAN+SOC single point with band energies, 4 runs (10 atoms, 60 k-points): from 10 s (bands at 80 k-points) to 69 s (bands at 102 k-points) on 16 vCPUs, summing to 2.1 min.", "Gaussian-process model of a hybrid's correction to the bands, 3 runs: 1 to 2 s each on 4 vCPUs (Intel Xeon), summing to 4 s.", "HSE06+SOC single point with band energies, 2 runs (10 atoms, 32 k-points, light settings): 72 s (bands at 18 k-points) and 80 s (bands at 12 k-points) on 16 vCPUs (Intel Xeon).", "BoltzTraP2, band interpolation and Boltzmann transport (10 atoms, 10 bands, 158 irreducible k-points): 7 s on 4 vCPUs (Intel Xeon).", "BoltzTraP2, band interpolation and search for valleys (10 atoms, 10 bands, 158 irreducible k-points): 2 s on 4 vCPUs (Intel Xeon).", "Together these used 76 vCPU-minutes."]}}